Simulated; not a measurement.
{"formula": "Ba3CaSn2O6", "space_group": "P-3m1", "property": "electronic permittivity and Born charges", "method": {"name": "HSE06 perturbation theory, with the ions held, on the structure from r²SCAN", "program": "dft", "known_error": "In our tests of HSE06 on 19 crystals without moments, the electronic permittivity was typically 2% from the measured one, and at worst 35% too low."}, "notes": ["The indices and the reflectance, at normal incidence, hold well below the gap and above the vibrations, and the polarisability is by Clausius and Mossotti's relation. A single permittivity is a mean over directions, and the single index and the reflectance follow from the mean electronic permittivity. The principal indices are listed lowest first, and the birefringence is their spread.", "Tensors have x along a and y in the plane of a and b, and a Born tensor is that of the atom at its site's listed position, with a row for each direction of the field. An element's sites are numbered in the structure's order.", "The values leave out spin–orbit coupling.", "The remaining notes are on the crystal's structure and ground state.", "The gap in r²SCAN is typically 20 to 30% too narrow, by our tests."], "caution": "Some of these results are doubtful; see the notes after them.", "values": {"electronic_permittivity": 4.33, "refractive_index": 2.08, "principal_refractive_indices": [2.046, 2.099, 2.099], "birefringence": 0.052, "reflectance_below_the_gap": 0.123, "electronic_polarisability_Å3_per_formula_unit": 28.8, "electronic_permittivity_tensor": [[4.4, 0, 0], [0, 4.4, 0], [0, 0, 4.19]], "born_charges_e": [{"site": "Ba1", "mean": 2.93, "tensor": [[2.92, 0, 0], [0, 2.92, 0], [0, 0, 2.94]]}, {"site": "Ba2", "mean": 2.51, "tensor": [[2.42, 0, 0], [0, 2.42, 0], [0, 0, 2.69]]}, {"site": "Ca", "mean": 2.84, "tensor": [[2.85, 0, 0], [0, 2.85, 0], [0, 0, 2.82]]}, {"site": "Sn", "mean": 1.73, "tensor": [[1.58, 0, 0], [0, 1.58, 0], [0, 0, 2.01]]}, {"site": "O", "mean": -2.37, "tensor": [[-2.58, 0.49, -0.69], [0.49, -2.02, 0.4], [-0.25, 0.14, -2.53]]}]}, "structure": {"cell": {"a": 6.116, "c": 7.067}, "sites": [["Ba", "1a", 0, 0, 0], ["Ba", "2d", "1/3", "2/3", 0.3766], ["Ca", "1b", 0, 0, 0.5], ["Sn", "2d", "1/3", "2/3", 0.8531], ["O", "6i", 0.1731, 0.8269, 0.6963]], "relaxed_in": "r²SCAN", "starting_structure": "a calculated one from the Alexandria database"}, "ground_state": {"method": "r²SCAN", "program": "dft", "energy_above_hull_meV_per_atom": 0, "magnetic_order": "none"}, "notes_on_the_results": {"notes": ["The structure's stability wasn't tested in HSE06. In r²SCAN a vibration at Γ is imaginary, at 102i cm⁻¹."]}, "run_times": {"this_property": ["HSE06 single point (12 atoms, 18 k-points): 9 s on 16 vCPUs (AMD EPYC).", "HSE06 DFPT permittivity and Born charges with their ground state (12 atoms, 18 k-points, further k-points of its own for the field's response): 39 s on 16 vCPUs (AMD EPYC).", "Together these used 13 vCPU-minutes."]}}